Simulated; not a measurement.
{"fragment": "chd", "formula": "C6H8", "covered_by": "Cl*, 6 in the cell, or 5.9 a nm²", "abbreviations": {"chd": "1,3-cyclohexadiene, C6H8"}, "face": "Ru(0001)", "about": "Part of a network of reactions for the thermal atomic layer deposition of Ru on itself. The slab was cut from the crystal at rev-vdW-DF2's lattice (a = 2.711, c = 4.276 Å), and is 6.4 Å thick, with its lowest 50% of atoms held. In rev-vdW-DF2's tests of this slab with Cl, CO and an adatom, a finer k-mesh than the energies' moved an energy of adsorption by up to 0.01 eV (0.5%), a wider cell (where the site was the same) by 0.01 eV (0.6%), and more held layers by 0.07 eV (3.3%), where the percentages are of those energies' mean size.", "method": "Plane-wave PAW DFT in our DFT code. rev-vdW-DF2 made the structures and vibrations, from starts that learned potentials proposed, and r²SCAN+rVV10, optB88-vdW and RPBE are single points on those structures. optB88-vdW is close kin to rev-vdW-DF2, so their agreement shows little. RPBE has no dispersion, so it binds large fragments too weakly, to the slab and to each other. A star marks what is adsorbed. Energies are electronic, with no zero-point energy unless they say so. PET-MAD ran with D3 dispersion. The slab is Ru64, with its lowest 32 atoms held, in a cell of 1.02 nm² by 25 Å, with a dipole correction. Its k-mesh is 2×2 shifted for structures and 3×3 shifted for energies, which are extrapolated from a Gaussian smearing of 0.2 eV. Each energy had a search for lower electronic states. rev-vdW-DF2's also tested for a magnet, and the other methods have spin only where it found one. In a bond or a structure the slab's atoms are marked (s) and the layer's (l), and z is from the slab's highest atom under the layer alone. Atoms count as bonded within 1.22 times the sum of their covalent radii plus 0.1 Å, and hollows of different stacking aren't told apart. Wavenumbers are with the slab held still, so by the reduced mass the stretch of a bond to one of its atoms is too low, by up to about half where that atom is much the lighter. The layer is held still too, so the stretch of a heavy atom's bond to one of its light atoms can be several times too low. The layer's copies are spectators, and whatever the equation names is added to them. Every structure has that same count, which stay whole on the slab but are arranged anew, and its energy is taken against the layer alone, as its own search arranged it, which needn't be the lowest way. What is added can squeeze the spectators into the rest of a small cell, which can cost more than on a wide face at this coverage. Only a metal atom that is added, bare or in a complex, may bond to spectators, and not if one of its ligands is their like. Any other bond to one counts as another species, and so as another step. Whether such a layer would form, or last at a process's temperature, isn't tested here.", "the_layer_alone_in_rev-vdW-DF2": {"copies_by_their_bonds": {"Cl to 3 Ru": 4, "Cl to 2 Ru": 2}}, "known_errors": ["Against 9 binding energies of H, O and small molecules on Ru, Rh and Ir, derived from measurements, the mean absolute error was 0.33 eV (29% of the mean size) in rev-vdW-DF2, 0.49 (43%) in r²SCAN+rVV10, 0.33 (29%) in optB88-vdW and 0.29 (25%) in RPBE. In rev-vdW-DF2, all of them were too strong. RPBE's error is mostly that of NH₃ and two alkanes, which it binds too weakly or not at all. In rev-vdW-DF2, 7 differences between them of over 0.2 eV (0.61 on average) were 25% off, and 100% had the right sign. So rev-vdW-DF2 missed our pass mark (0.2 eV and 25%, with differences under 50% off and 85% right in sign). Trends between faces are barely tested. No measured case had a halogen, a precursor or a large ligand, or was on Mo or a compound.", "That check is of clean faces. Among spectators only two values were checked, water's binding among O on Ru and CO's barrier to burning among O on Rh (with 0.44 of a layer, against the measured 0.5), and the mean absolute error was 0.18 eV (20% of the mean size) in rev-vdW-DF2, 0.33 (37%) in r²SCAN+rVV10, 0.18 (21%) in optB88-vdW and 0.27 (30%) in RPBE. These are too few for a pass.", "A lower arrangement may exist. A fragment that is no step's reactant has seldom had such a start.", "Of 161 random states and tops on covered faces, a search twice as long from another seed found one lower by over 0.1 eV for 29 (18%), by 1.12 eV at most, and only a higher one for 25. It found one for 1 of the 2 that had none.", "In 14 random cases with no spin in the narrower cells, VASP's r²SCAN+rVV10 gave the saddles' heights over their two ends within 0.008 eV of this program's on average (1.0% of their mean size), and 0.04 eV at worst."], "search": "The learned potential PET-MAD relaxed 72 starts, and then 32 changes to the lowest. Some were set aside, as it broke up (3 starts). Another learned potential relaxed the lowest again. DFT relaxed 5 of the proposed structures.", "reaction": "chd(g) → chd*", "its_energy_eV": {"covered": {"rev-vdW-DF2": -1.17, "r²SCAN+rVV10": -1.45, "optB88-vdW": -1.13, "RPBE": 1.0, "range": "2.45 eV, 206% of their mean size (0.32 eV without RPBE)", "signs": "differ, but only by RPBE's"}, "clean": {"rev-vdW-DF2": -2.48, "r²SCAN+rVV10": -2.89, "optB88-vdW": -2.29, "RPBE": -0.72}}, "rise_from_the_clean_face_eV": {"rev-vdW-DF2": 1.3, "r²SCAN+rVV10": 1.44, "optB88-vdW": 1.16, "RPBE": 1.72, "range": "0.56 eV, 40% of their mean size (0.28 eV without RPBE)", "signs": "agree"}, "in_rev-vdW-DF2": {"bonded": "C to 1 Ru (×4); H to 1 Ru", "bonded_on_the_clean_face": "C to 1 Ru (×3); C to 2 Ru; H to 1 Ru", "bonds_to_the_slab_Å": {"C1–Ru(s)": [2.34], "C3–Ru(s)": [2.23], "C5–Ru(s)": [2.29], "H9–Ru(s)": [1.86], "C13–Ru(s)": [2.23]}, "own_bonds_Å": {"C1–C3": 1.46, "C3–C5": 1.42, "C5–C7": 1.51, "C7–H9": 1.17, "C7–C10": 1.51, "C1–C13": 1.42, "C10–C13": 1.51}, "bader_charge_e": -0.1, "bader_charges_e": {"C1": -0.14, "C3": -0.11, "C5": -0.13, "C7": -0.01, "C10": 0.06, "C13": -0.12}, "work_function_eV": {"the_layer_alone": 5.26, "with_it": 4.86}, "wavenumbers_cm-1": "122 148 169 219 249 294 379 419 522 534 563 710 805 819 842 859 896 907 962 983 1002 1064 1091 1133 1140 1188 1255 1296 1325 1365 1395 1410 1431 1537 2244 2878 2940 3011 3068 3073 3081 3083", "to_the_nearest_spectators_Å": ["H6–Cl(l) 2.37", "H2–Cl(l) 2.48", "H12–Cl(l) 2.55"], "structure_Å": "C1 0.00 0.00 2.15; H2 -0.75 0.77 2.34; C3 -0.40 -1.40 2.22; H4 -1.40 -1.65 2.56; C5 0.61 -2.40 2.21; H6 0.28 -3.40 2.51; C7 2.04 -2.06 2.55; H8 2.40 -2.79 3.29; H9 2.88 -2.28 1.78; C10 2.23 -0.64 3.05; H11 1.93 -0.60 4.12; H12 3.30 -0.37 3.02; C13 1.37 0.35 2.32; H14 1.55 1.40 2.58; Ru(s) 1.09 0.30 0.10; Ru(s) -0.22 -2.06 0.10; Ru(s) 2.44 -2.04 -0.01; Cl(l) -1.83 -4.47 2.35; Cl(l) -3.21 0.82 2.02; Cl(l) 4.11 1.79 1.93"}, "run_times": ["a search for a fragment's layers with the learned potential PET-MAD (77 atoms): 969 s on 16 vCPUs (AMD EPYC).", "anneals by molecular dynamics, and relaxations with a learned potential, and not DFT (70 atoms): 92 s on one shared H100.", "relaxations with a learned potential, and not DFT, 2 runs (70 to 84 atoms): 1 s each on one shared H100.", "rev-vdW-DF2 relaxation of a slab in our DFT code, 9 runs (70 to 84 atoms): 33 to 457 s each on 16 vCPUs (AMD EPYC, Intel Xeon).", "rev-vdW-DF2 single point on a slab in our DFT code, with a search for lower electronic states, 4 runs (70 to 84 atoms): 27 to 354 s each on 16 vCPUs (AMD EPYC, Intel Xeon).", "a search for a fragment's poses with the learned potential PET-MAD (78 atoms): 195 s on 16 vCPUs (AMD EPYC).", "a search for a fragment's poses among spectators with the learned potential PET-MAD (84 atoms): 356 s on 16 vCPUs (AMD EPYC).", "r²SCAN+rVV10 single point on a slab in our DFT code, with a search for lower electronic states, 2 runs (70 to 84 atoms): 141 to 346 s each on 16 vCPUs (AMD EPYC, Intel Xeon).", "optB88-vdW single point on a slab in our DFT code, with a search for lower electronic states, 2 runs (70 to 84 atoms): 41 to 70 s each on 16 vCPUs (AMD EPYC).", "RPBE single point on a slab in our DFT code, with a search for lower electronic states, 2 runs (70 to 84 atoms): 38 to 106 s each on 16 vCPUs (AMD EPYC, Intel Xeon).", "rev-vdW-DF2 force constants of an adsorbate by finite differences in our DFT code, 3 runs (84 atoms): 419 to 1,054 s each on 16 vCPUs (AMD EPYC, Intel Xeon)."]}